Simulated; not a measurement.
{"formula": "FePd", "space_group": "P4/mmm", "property": "dilute substitutional solute", "of": {"solute": "Si"}, "method": {"name": "r²SCAN supercell, relaxed in a fixed cell and corrected for its strain", "program": "dft", "known_error": "In pure non-magnetic metals, plain r²SCAN missed 22 measured heats of solution by 0.13 eV on average and up to 0.5, 32 changes of volume by 0.6 Å³ and up to 3.8, with transition metals' the worst, and 18 bindings with a vacancy by 0.07 eV and up to 0.2, and all three heats at saturation were 0.3 to 0.7 eV too high; no compound was checked; no magnet was checked in this functional."}, "notes": ["One atom of Si took the place of one of Fe or Pd in a ferromagnetic supercell of 64 atoms that repeats every 10.7 Å, and the atoms were relaxed in the fixed cell. Each of two unlike sites was calculated.", "No site between the atoms was calculated. Each relaxation kept its starting symmetry, so a lower form with less would have been missed. Zero-point motion and the entropy of vibrations are left out.", "The remaining notes are on the crystal's structure and ground state.", "r²SCAN puts the magnetic metals Cr, Fe and Co too low in energy beside many of their compounds, so one that has been made can seem unstable, most of all where that element is among its competing phases.", "r²SCAN can give a metal moments that are too large, or that the real one lacks, and can choose the wrong order."], "structure": {"cell": {"a": 2.706, "c": 3.738}, "sites": [["Fe", "1a", 0, 0, 0], ["Pd", "1d", 0.5, 0.5, 0.5]], "relaxed_in": "r²SCAN", "starting_structure": "a calculated one from the Materials Project"}, "values": {"replaces": "Fe", "heat_of_solution_from_its_element_eV": -1.02, "chemical_potential_of_the_replaced_atom_for_that_heat_from_its_element_eV": -0.02, "heat_of_solution_at_saturation_eV": 0.71, "change_of_volume_Å3_per_solute_atom": 0.5}, "ground_state": {"method": "r²SCAN", "program": "dft", "energy_above_hull_meV_per_atom": 7, "magnetic_order": "ferromagnetic"}, "notes_on_the_results": {"notes": ["Its heat of solution on Fe is −1.02 eV, counted from Si (space group Fd-3m), so dissolving it gives off heat. That is for the growth of the host that favours the solute most, with a chemical potential, counted from the element at 0 K, of −0.02 eV for Fe, in equilibrium with solid FePd₂ from Alexandria. It would be −0.44 eV on Pd, in the growth that favours each. At saturation the heat on Fe is 0.71 eV, with chemical potentials, counted from the elements at 0 K, of −1.73 eV for Si and −0.02 eV for Fe, in equilibrium with solid Fe₃Pd from our own calculations and solid Pd₃Si from the Materials Project. The higher that is, the less dissolves.", "Relaxing moves the nearest atoms: 8 Pd by 0.11 Å inwards on average; 4 Fe by 0.18 Å outwards on average. By the cell's stress and the host's bulk modulus, each atom of Si would swell the crystal by 0.5 Å³, or 3% of a mean atom's volume. The Si has next to no moment. It changes the crystal's net moment by −3.55 μB."]}, "run_times": {"this_property": ["Choice of a supercell: 4 s on 16 vCPUs (AMD EPYC).", "r²SCAN single point, 3 runs (2 atoms, 6,144 k-points, spin-polarised): 15 to 19 s each on 4 vCPUs (AMD EPYC), summing to 51 s.", "r²SCAN single point, 2 runs (64 atoms, 192 k-points, spin-polarised): 3.0 to 3.8 min each on 16 vCPUs (AMD EPYC).", "r²SCAN relaxation in a fixed cell, 4 runs (64 atoms, 16 k-points, spin-polarised, 5 steps): 68 to 86 s each on 16 vCPUs (AMD EPYC), summing to 5.1 min.", "Together these used 3.3 vCPU-hours.", "Its runs, timed or not, include those on the perfect crystal, but not any shared ones behind its elements' energies and its competing phases."]}}